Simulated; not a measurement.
{"formula": "SmOsSi3", "space_group": "I4mm", "property": "electric field gradients and quadrupole couplings", "method": {"name": "r²SCAN", "program": "our DFT code", "known_error": "These runs use's own PAW data, which differ from the ground state's."}, "notes": ["The gradients are for atoms at rest. Vzz is the tensor's principal value of largest size. A coupling is the size of eQVzz/h, for the isotope's tabulated quadrupole moment Q (Stone, IAEA, INDC(NDS)-0833, 2021). A site's number counts its element's sites in the structure's order.", "Spin–orbit coupling is left out, which can move the gradients at and beside Os. In our tests it moved some heavy elements' by next to nothing, and Bi's in Bi₂Se₃ by over half.", "We haven't compared a gradient at Os with measurement, so the known error doesn't cover it.", "In our tests on five metals of lanthanides with 4f in the core, each relaxed in both codes, our DFT code's and VASP's gradients at atoms other than the lanthanide and Pt differed by up to a quarter, and small ones and their asymmetries by more.", "Any hyperfine field from the 4f moments of Sm is left out.", "The remaining notes are on the crystal's structure and ground state.", "Sm is calculated as trivalent, with its 4f electrons held in the core, so their moment and levels are left out. Its PAW file is pslibrary's, regenerated with an added f projector that was set by agreement with VASP.", "The ground state's values with spin–orbit coupling are our DFT code's without it, plus the changes that VASP finds in r²SCAN, since our DFT code can't add it with our PAW files that hold 4f electrons in the core."], "caution": "Some of these results are doubtful; see the notes after them.", "values": {"sites": {"Sm": {"Vzz_1e21_V_per_m2": null}, "Os": {"Vzz_1e21_V_per_m2": -6.76, "asymmetry": 0.0, "Vzz_axis": "along c (towards a neighbouring Si)", "isotope": "189Os", "quadrupole_coupling_size_MHz": 141, "highest_NQR_line_MHz": 70.3}, "Si1": {"Vzz_1e21_V_per_m2": -4.87, "asymmetry": 0.0}, "Si2": {"Vzz_1e21_V_per_m2": 7.41, "asymmetry": 0.36}}}, "structure": {"cell": {"a": 4.209, "c": 9.918}, "sites": [["Sm", "2a", 0, 0, 0], ["Os", "2a", 0, 0, 0.3433], ["Si", "2a", 0, 0, 0.5779], ["Si", "4b", 0, 0.5, 0.2362]], "relaxed_in": "r²SCAN", "starting_structure": "a calculated one from the Materials Project"}, "ground_state": {"method": "r²SCAN", "program": "our DFT code", "energy_above_hull_meV_per_atom": 21, "magnetic_order_without_4f_moments": "none"}, "notes_on_the_results": {"notes": ["In 10²¹ V/m², Vzz comes out as +2.98 (asymmetry 0.00) at Sm. That isn't given as a value, since the 4f electrons are frozen as a round shell, which leaves out their own gradient.", "By Löwdin's projections in our DFT code, Os's d orbitals hold 7.34 electrons, and dxy + dx²−y² − (dxz + dyz)/2 − dz² is −0.02, with z along the axis of Vzz. These counts move charge from anions to cations, so they compare only between sites with like neighbours, and to about 0.03 electron. A positive imbalance makes Vzz more positive, but uneven p orbitals, which aren't counted, often outweigh it.", "At Si1 and Si2, a coarser mesh of k-points may change the gradient by up to a quarter, or by 0.04 × 10²¹ V/m² where it is small."]}, "run_times": {"this_property": ["Our DFT code, r²SCAN single point with electric field gradients (5 atoms, 4,500 k-points): 54 s on 4 vCPUs (Intel Xeon).", "Our DFT code, r²SCAN single point with electric field gradients on a coarser k-mesh as a check (5 atoms, 2,025 k-points): 15 s on 4 vCPUs (Intel Xeon).", "Our DFT code, r²SCAN single point (5 atoms, 972 k-points): 13 s on 4 vCPUs (AMD EPYC).", "Together these used 5.5 vCPU-minutes."]}}